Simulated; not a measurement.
{"property": "formation energy and charge levels of a defect in a 2D semiconductor or insulator", "host": "monolayer WSe₂ (2H)", "formula": "WSe2", "defect": "Fe on a site of W beside O on a site of Se", "symbol": "Fe_W–O_Se", "series": ["Atoms on a site of W, beside O on a site of Se, in monolayer WSe₂, with what is put in changing", "Monolayers with Fe on the site of a cation beside O on the site of an anion, with the host changing"], "method": "Plane-wave PAW DFT in our DFT code, on a free-standing monolayer that repeats only in its plane, with no symmetry and no vibrations. r²SCAN+rVV10 made 80 rough relaxations in a cell of 48 sites at one k-point, from different sites, remade bonds, random moves and net spins, and from the lowest neutral shapes among 120 relaxations in the learned potential PET-MAD and in another. r²SCAN+rVV10 relaxed the lowest few at each charge in the main cell of 108 sites at Γ, and HSE06, which has no dispersion here, relaxed the lowest few of those, and each charge's shape at the next. r²SCAN+rVV10 also tried HSE06's lowest. rev-vdW-DF2 relaxed only r²SCAN+rVV10's lowest, or failing that HSE06's. Each of these three functionals has its own lattice, which is held. Forces were brought under 0.025 eV/Å. The charges from −2 to +2 were tried. The screened hybrid is a single point on HSE06's structure. It is r²SCAN with a share of exact exchange that follows the sheet's calculated screening, from 6% at short range to 100% at long range. Spin–orbit coupling is only in the values that name it, which are single points with any moment along the normal. Each listed charge's lowest state in the main cell was tested by our DFT code's search for lower electronic states. A charged cell is corrected to a lone defect by our own form of the dielectric-slab correction (after Komsa and others, Phys. Rev. X 4, 031044), with r²SCAN+rVV10's static polarisabilities and the far atoms' potentials.", "lab_check_and_known_error": "This kind missed its lab check for levels, sites and ionisation energies, and passed it for the type of doping. The levels were measured by tunnelling in Mo and W dichalcogenides on substrates, while these sheets are free, and are themselves uncertain by 0.1 to 0.35 eV. With spin–orbit shifts added, HSE06's one-electron levels missed 21 measured depths by 0.30 eV on average (14% of the gap, against a mark of 10%), mostly by being shallower, and ordered 87% of clearly different pairs rightly. Its charge transition levels missed 12 by 0.29 eV (15%), the screened hybrid's by 0.27 (14%), and both ordered only 55% rightly. HSE06 had the measured type of doping in 24 of 26 cases, and the site, shape or spin in 10 of 14, some of them measured on thicker crystals, and two hosts' ionisation energies missed by 3% on average. Before doubtful measurements were set aside those were 25 of 29, 10 of 15 and, for three hosts, 6%. No formation energy was checked against a measurement. In r²SCAN+rVV10, and mostly in Mo and W dichalcogenides, a cell about twice as large moved formation energies and levels by 0.02 eV on average (under 1% of the mean energy or gap), though a shallow carrier's can move by 0.2. In that functional VASP repeated 49 formation energies to 0.02 eV on average (0.7% of their mean size), and 99 levels to under 0.01 eV (0.3% of the gap). In 59 cases from across this kind, a search with three times the starts found an HSE06 state that was over 0.1 eV lower (4% of a typical gap) at 10 of 195 charges, by up to 0.85 eV, though at none in a Mo or W dichalcogenide.", "definitions": "A defect counts as named while its guests stay near their sites and no other atom leaves its own by most of a bond. Other defects of the same atoms, such as swaps, weren't searched in full. Charge transition levels are thermodynamic, between the lowest shapes and spins found at each charge, and include the weakly screened energy of charging a sheet in vacuum. Of the band gaps, only the screened hybrid's and G₀W₀'s have that energy too, so a level just beyond another method's edge (a negative depth) can be inside a free sheet's gap. The screened hybrid's depths can be a few tenths of an eV too large, as its gap is mostly wider than G₀W₀'s and lacks spin–orbit coupling. A substrate or a dielectric would narrow the gap, and make donors and acceptors shallower. A carrier spreads over the cell if its mean weight on the outer half of the atoms is over 60% of that on all. A charge that is only such a carrier isn't counted, and a method that doesn't hold a charge has no value for its levels. A defect that is positive at mid-gap acts as a donor, and one that is negative as an acceptor, while a neutral one may still be a deep trap. There two charges are given where a level lies within 0.1 eV, and a neutral defect's spread carrier counts as given up. The screening length is 2π times the in-plane polarisability. One-electron levels are Kohn–Sham eigenvalues above that method's valence band, aligned by the far atoms with no charge correction. They're among the ten bands on either side of the last filled one, less those that spread over the cell. Without spin or spin–orbit coupling each holds two electrons. HSE06's solid reservoirs have r²SCAN+rVV10's cells, which are scaled to its own minimum unless they hold layers, chains or molecules. In a limit that is rich in one of the host's elements, the monolayer sets the other's, and no further compound is considered. A method in which the monolayer is unstable against its elements has no such limits. Heights count from the bent sheet, and nearest atoms are in Å from the defect's middle, with z along the normal. Moments are Hirshfeld's. A small v is a vacancy.", "notes": ["The functionals differ over magnetic metals, and HSE06 suits them least, so formation energies from metallic Fe are less sure, though the levels don't rest on that. In HSE06, r²SCAN+rVV10 and rev-vdW-DF2 that metal has 2.9, 2.6 and 2.1 μB, and a cohesion of 3.3, 4.9 and 5.0 eV an atom.", "Fe_W–O_Se(+1) has opposed moments in HSE06, which favours them, so it may be a broken-symmetry stand-in for the true spin state. Its largest moment is 3.1 μB there, and 2.4 in r²SCAN+rVV10.", "Fe_W–O_Se(+1) ended with other moments in rev-vdW-DF2 than it started with.", "Fe_W–O_Se(0) has opposed moments in HSE06, which favours them, so it may be a broken-symmetry stand-in for the true spin state. Its largest moment is 3.5 μB there, and 2.7 in r²SCAN+rVV10.", "Fe_W–O_Se(-1) has opposed moments in HSE06, which favours them, so it may be a broken-symmetry stand-in for the true spin state. Its largest moment is 3.5 μB there, and 3.3 in r²SCAN+rVV10.", "At the charge +2, HSE06 didn't hold a further hole at the defect.", "In HSE06 the charge +1 is stable over less than 0.15 eV, which is within the method's error.", "In the screened hybrid the charge -2 is stable over less than 0.15 eV, which is within the method's error."], "host_values": {"lattice_constants_Å": {"HSE06": [3.287], "r²SCAN+rVV10": [3.299], "rev-vdW-DF2": [3.304]}, "bonds_in_HSE06_Å": {"W–Se": [2.52]}, "band_gap_eV": {"HSE06": 2.08, "screened hybrid": 2.58, "r²SCAN+rVV10": 1.7, "rev-vdW-DF2": 1.6, "r²SCAN+rVV10 with spin–orbit coupling": 1.41, "G₀W₀ from r²SCAN, on HSE06's structure": 2.35}, "valence_band_from_the_vacuum_eV": {"HSE06": -5.47, "screened hybrid": -5.77, "r²SCAN+rVV10": -5.34, "rev-vdW-DF2": -5.31, "r²SCAN+rVV10 with spin–orbit coupling": -5.09}, "static_screening_length_in_r²SCAN+rVV10_Å": 44.1, "formation_energy_eV_per_formula_unit": {"HSE06": -1.94, "r²SCAN+rVV10": -1.62, "rev-vdW-DF2": -1.48}}, "formation_energy_when_neutral_eV": {"from bcc Fe, O₂ gas, bcc W and solid Se (P3_121)": {"HSE06": 1.14, "r²SCAN+rVV10": 0.75, "rev-vdW-DF2": 0.51}, "on the two limits": "They are lower bounds, since a guest's own compounds with the host's elements may form first, which can raise them by several eV.", "W-rich, with Fe from bcc Fe and O from O₂ gas": {"HSE06": 0.17, "r²SCAN+rVV10": -0.06, "rev-vdW-DF2": -0.23}, "Se-rich, with Fe from bcc Fe and O from O₂ gas": {"HSE06": -0.8, "r²SCAN+rVV10": -0.87, "rev-vdW-DF2": -0.97}}, "energy_to_part_it_into_its_two_neutral_defects_eV": {"HSE06": 0.16, "r²SCAN+rVV10": 0.16, "rev-vdW-DF2": -0.17}, "charge_with_the_Fermi_level_at_mid_gap": {"HSE06": "0 or -1", "screened hybrid": "0", "r²SCAN+rVV10": "0", "rev-vdW-DF2": "0"}, "charges_stable_within_the_gap": {"HSE06": [1, 0, -1], "screened hybrid": [1, 0, -1, -2]}, "charge_transition_levels": [{"transition": "(+1/0)", "from_the_vacuum_eV": {"HSE06": -5.46, "screened hybrid": -5.34, "r²SCAN+rVV10": -5.21, "rev-vdW-DF2": -5.07, "r²SCAN+rVV10 with spin–orbit coupling": -5.18}, "above_the_valence_band_eV": {"HSE06": 0.02, "screened hybrid": 0.43, "r²SCAN+rVV10": 0.14, "rev-vdW-DF2": 0.24, "r²SCAN+rVV10 with spin–orbit coupling": -0.09}, "below_the_conduction_band_eV": {"HSE06": 2.06, "screened hybrid": 2.15, "r²SCAN+rVV10": 1.56, "rev-vdW-DF2": 1.36, "r²SCAN+rVV10 with spin–orbit coupling": 1.51}}, {"transition": "(0/-1)", "from_the_vacuum_eV": {"HSE06": -4.36, "screened hybrid": -4.37, "r²SCAN+rVV10": -4.35, "rev-vdW-DF2": -4.09, "r²SCAN+rVV10 with spin–orbit coupling": -4.34}, "above_the_valence_band_eV": {"HSE06": 1.12, "screened hybrid": 1.4, "r²SCAN+rVV10": 1.0, "rev-vdW-DF2": 1.23, "r²SCAN+rVV10 with spin–orbit coupling": 0.75}, "below_the_conduction_band_eV": {"HSE06": 0.96, "screened hybrid": 1.18, "r²SCAN+rVV10": 0.71, "rev-vdW-DF2": 0.37, "r²SCAN+rVV10 with spin–orbit coupling": 0.66}}, {"transition": "(-1/-2)", "from_the_vacuum_eV": {"HSE06": -3.32, "screened hybrid": -3.32, "r²SCAN+rVV10": -3.31, "rev-vdW-DF2": -3.27, "r²SCAN+rVV10 with spin–orbit coupling": -3.3}, "above_the_valence_band_eV": {"HSE06": 2.15, "screened hybrid": 2.45, "r²SCAN+rVV10": 2.03, "rev-vdW-DF2": 2.04, "r²SCAN+rVV10 with spin–orbit coupling": 1.79}, "below_the_conduction_band_eV": {"HSE06": -0.08, "screened hybrid": 0.13, "r²SCAN+rVV10": -0.33, "rev-vdW-DF2": -0.44, "r²SCAN+rVV10 with spin–orbit coupling": -0.38}}], "agreement_of_the_methods": "HSE06, r²SCAN+rVV10 and rev-vdW-DF2 agree on the sign of the formation energy from the elements, and span 0.63 eV, or 55% of the largest. HSE06, screened hybrid, r²SCAN+rVV10 and rev-vdW-DF2 agree on its charge at mid-gap, though a level lies close to there. From the vacuum, the 4 functionals' (+1/0) levels span 0.39 eV, or 19% of HSE06's gap. From the vacuum, the 4 functionals' (0/-1) levels span 0.28 eV, or 13% of HSE06's gap. From the vacuum, the 4 functionals' (-1/-2) levels span 0.05 eV, or 2% of HSE06's gap.", "states": [{"charge": 1, "method": "HSE06", "net_spin_μB": 1, "structure": "One Fe lies 0.06 Å along the normal and 0.12 Å sideways from a site of W, with 1 O at 2.17 Å, 5 Se at 2.48 (×2), 2.50 (×2) and 2.59 Å and 6 W at 3.14 (×2), 3.29 (×2) and 3.44 (×2) Å. One O lies 0.70 Å inwards and 0.14 Å sideways from a site of Se, with 2 W at 2.00 Å and 1 Fe at 2.17 Å. The two sites are 2.52 Å apart. The Fe and the O are 2.17 Å apart.", "largest_moments_μB": ["Fe 3.14", "W -0.30", "W -0.30", "W -0.23", "W -0.23", "W -0.22", "W -0.21"], "Bader_charges_e": ["Fe +0.96", "O -1.16"], "one_electron_levels_in_the_gap_eV": {"HSE06": ["0.66: up, empty, 79% on Se, 13% on Fe, 7% on W", "0.81: up, empty, 62% on W, 34% on Se", "1.06: up, empty, 58% on W, 36% on Se, 5% on Fe", "1.19: up, empty, 63% on W, 30% on Se", "1.60: down, empty, 43% on Fe, 39% on W, 16% on Se", "1.83: down, empty, 74% on W, 21% on Se", "1.99: down, empty, 41% on Fe, 35% on W, 22% on Se"], "r²SCAN+rVV10 with spin–orbit coupling": ["0.31: empty", "0.49 (×2): empty", "0.58: empty", "0.80: empty", "0.97: empty", "1.15: empty"]}, "charge_correction_eV": 0.71, "nearest_atoms": ["Fe 0.00 -0.96 -0.13", "O 0.00 0.96 0.89", "W 1.52 1.79 -0.13", "W -1.52 1.79 -0.13", "Se -1.56 -1.96 1.55", "Se 1.56 -1.96 1.55", "Se 1.61 -2.05 -1.67", "Se -1.61 -2.04 -1.67", "Se 0.00 0.90 -1.93", "Se 3.16 0.83 1.58", "Se -3.16 0.83 1.58", "Se -1.60 3.63 1.60", "Se 1.60 3.63 1.60", "W 3.29 -1.09 -0.05", "W -3.29 -1.09 -0.05", "W -1.67 -3.97 -0.03", "W 1.66 -3.97 -0.03", "W 0.00 4.63 -0.07"], "next_states_found": [{"higher_by_eV": {"HSE06": 0.17}, "net_spin_μB": 3, "structure": "One Fe lies 0.16 Å sideways from a site of W, with 1 O at 2.15 Å, 5 Se at 2.52 (×2), 2.60 and 2.63 (×2) Å and 6 W at 3.10, 3.23 (×2), 3.40, 3.44 and 3.48 Å. One O lies 0.73 Å inwards and 0.15 Å sideways from a site of Se, with 2 W at 1.98 and 2.02 Å and 1 Fe at 2.15 Å. The two sites are 2.52 Å apart. The Fe and the O are 2.15 Å apart."}]}, {"charge": 0, "method": "HSE06", "net_spin_μB": 2, "structure": "One Fe lies 0.05 Å along the normal and 0.17 Å sideways from a site of W, with 1 O at 2.12 Å, 5 Se at 2.57 (×3) and 2.58 (×2) Å and 6 W at 3.10 (×2), 3.31 (×2) and 3.47 (×2) Å. One O lies 0.70 Å inwards and 0.14 Å sideways from a site of Se, with 2 W at 2.01 Å and 1 Fe at 2.12 Å. The two sites are 2.52 Å apart. The Fe and the O are 2.11 Å apart.", "largest_moments_μB": ["Fe 3.52", "W -0.33", "W -0.33", "W -0.30", "W -0.30", "W -0.26", "W -0.26"], "Bader_charges_e": ["Fe +1.11", "O -1.17"], "one_electron_levels_in_the_gap_eV": {"HSE06": ["0.14: up, filled, 83% on Se, 9% on Fe, 8% on W", "1.04: up, empty, 62% on W, 33% on Se", "1.19: up, empty, 58% on W, 36% on Se", "1.43: up, empty, 64% on W, 30% on Se", "1.88: down, empty, 77% on W, 21% on Se"], "r²SCAN+rVV10 with spin–orbit coupling": ["0.16: filled", "0.55: empty", "0.63: empty", "0.70: empty", "1.08: empty", "1.30: empty"]}, "nearest_atoms": ["Fe 0.00 -0.93 -0.11", "O 0.00 0.93 0.88", "W -1.52 1.77 -0.13", "W 1.52 1.77 -0.13", "Se 1.62 -2.00 1.59", "Se -1.62 -2.00 1.59", "Se 1.66 -2.07 -1.69", "Se -1.66 -2.07 -1.70", "Se 0.00 0.87 -1.94", "Se 3.16 0.80 1.58", "Se -3.16 0.80 1.58", "Se -1.60 3.60 1.60", "Se 1.60 3.61 1.60", "W 3.31 -1.12 -0.04", "W -3.31 -1.12 -0.04", "W 1.68 -3.97 -0.03", "W -1.68 -3.97 -0.03", "W 0.00 4.60 -0.07"], "next_states_found": [{"higher_by_eV": {"HSE06": 0.15}, "net_spin_μB": 4, "structure": "One Fe lies 0.28 Å sideways from a site of W, with 1 O at 2.04 Å, 5 Se at 2.57 and 2.60 (×4) Å and 4 W at 3.03 (×2) and 3.31 (×2) Å. One O lies 0.71 Å inwards and 0.18 Å sideways from a site of Se, with 2 W at 2.01 Å and 1 Fe at 2.04 Å. The two sites are 2.52 Å apart. The Fe and the O are 2.04 Å apart."}, {"higher_by_eV": {"HSE06": 0.2}, "net_spin_μB": 2, "structure": "One Fe lies 0.06 Å along the normal and 0.17 Å sideways from a site of W, with 1 O at 2.14 Å, 5 Se at 2.47 (×2), 2.50 (×2) and 2.62 Å and 6 W at 3.11 (×2), 3.27 (×2) and 3.47 (×2) Å. One O lies 0.71 Å inwards and 0.17 Å sideways from a site of Se, with 2 W at 2.00 Å and 1 Fe at 2.14 Å. The two sites are 2.52 Å apart. The Fe and the O are 2.15 Å apart. Its moments are opposed (a broken-symmetry state), so this isn't a true gap between multiplets."}]}, {"charge": -1, "method": "HSE06", "net_spin_μB": 3, "structure": "One Fe lies 0.06 Å along the normal and 0.22 Å sideways from a site of W, with 1 O at 2.10 Å, 5 Se at 2.55 (×2) and 2.58 (×3) Å and 6 W at 3.08 (×2), 3.30 (×2) and 3.50 (×2) Å. One O lies 0.71 Å inwards and 0.17 Å sideways from a site of Se, with 2 W at 2.00 Å and 1 Fe at 2.10 Å. The two sites are 2.52 Å apart. The Fe and the O are 2.11 Å apart.", "largest_moments_μB": ["Fe 3.54", "W -0.32", "W -0.32", "W -0.21", "W -0.21", "Se 0.09", "Se 0.07"], "Bader_charges_e": ["Fe +1.13", "O -1.17"], "one_electron_levels_in_the_gap_eV": {"HSE06": ["0.35: up, filled, 83% on Se, 9% on Fe, 8% on W", "0.52: up, filled, 62% on W, 35% on Se", "1.38: up, empty, 56% on W, 38% on Se", "1.44: up, empty, 63% on W, 30% on Se", "0.07: down, filled, 60% on W, 27% on Se, 10% on Fe", "0.33: down, filled, 55% on W, 30% on Se, 14% on Fe"], "r²SCAN+rVV10 with spin–orbit coupling": ["0.14: filled", "0.35 (×2): filled", "0.81: empty", "0.87: empty"]}, "charge_correction_eV": 0.77, "nearest_atoms": ["Fe 0.00 -0.93 -0.13", "O 0.00 0.93 0.87", "W -1.52 1.75 -0.14", "W 1.52 1.75 -0.14", "Se 1.59 -2.04 1.57", "Se -1.59 -2.04 1.57", "Se -1.63 -2.11 -1.69", "Se 1.63 -2.11 -1.69", "Se 0.00 0.89 -1.97", "Se 3.15 0.76 1.57", "Se -3.15 0.76 1.57", "Se -1.60 3.58 1.59", "Se 1.60 3.58 1.59", "W 3.29 -1.18 -0.05", "W -3.29 -1.18 -0.05", "W 1.62 -4.03 -0.02", "W -1.62 -4.03 -0.02", "W 0.00 4.57 -0.08"], "next_states_found": [{"higher_by_eV": {"HSE06": 0.29}, "net_spin_μB": 5, "structure": "One Fe lies 0.25 Å sideways from a site of W, with 1 O at 2.03 Å, 5 Se at 2.57, 2.59 (×3) and 2.61 Å and 4 W at 3.01, 3.08, 3.29 and 3.34 Å. One O lies 0.72 Å inwards and 0.15 Å sideways from a site of Se, with 2 W at 1.99 and 2.04 Å and 1 Fe at 2.03 Å. The two sites are 2.52 Å apart. The Fe and the O are 2.03 Å apart."}]}, {"charge": -2, "method": "HSE06", "net_spin_μB": 4, "structure": "One Fe lies 0.06 Å along the normal and 0.18 Å sideways from a site of W, with 1 O at 2.10 Å, 5 Se at 2.55 (×3) and 2.58 (×2) Å and 6 W at 3.07, 3.12, 3.29, 3.32, 3.47 and 3.49 Å. One O lies 0.72 Å inwards and 0.14 Å sideways from a site of Se, with 2 W at 1.98 and 2.03 Å and 1 Fe at 2.10 Å. The two sites are 2.52 Å apart. The Fe and the O are 2.10 Å apart.", "largest_moments_μB": ["Fe 3.62", "W -0.28", "W -0.23", "Se 0.14", "Se 0.13", "W 0.12", "W 0.11"], "Bader_charges_e": ["Fe +1.17", "O -1.18"], "one_electron_levels_in_the_gap_eV": {"HSE06": ["0.00: up, filled, 53% on Se, 38% on W, 6% on Fe", "0.50: up, filled, 82% on Se, 9% on Fe, 8% on W", "0.67: up, filled, 59% on W, 37% on Se", "0.87: up, filled, 59% on W, 35% on Se", "1.58: up, empty, 60% on W, 33% on Se", "0.21: down, filled, 58% on W, 28% on Se, 12% on Fe", "0.31: down, filled, 60% on W, 27% on Se, 11% on Fe", "0.56: down, filled, 50% on W, 30% on Se, 18% on Fe"], "r²SCAN+rVV10 with spin–orbit coupling": ["0.08: filled", "0.19: filled", "0.35: filled", "0.48: filled", "0.52: filled", "0.71: filled", "1.00: empty"]}, "charge_correction_eV": 3.05, "nearest_atoms": ["Fe 0.02 -0.93 -0.12", "O -0.02 0.93 0.86", "W 1.48 1.77 -0.13", "W -1.58 1.75 -0.14", "Se -1.58 -1.98 1.56", "Se 1.61 -2.04 1.58", "Se -1.63 -2.06 -1.71", "Se 1.66 -2.10 -1.69", "Se -0.03 0.89 -1.96", "Se 3.13 0.78 1.56", "Se -3.19 0.81 1.58", "Se -1.62 3.60 1.59", "Se 1.59 3.60 1.60", "W 3.30 -1.17 -0.05", "W -3.30 -1.08 -0.06", "W -1.63 -3.98 -0.03", "W 1.65 -4.01 -0.02", "W -0.01 4.60 -0.07"], "next_states_found": [{"higher_by_eV": {"HSE06": 0.28}, "net_spin_μB": 6, "structure": "One Fe lies 0.24 Å sideways from a site of W, with 1 O at 2.01 Å, 5 Se at 2.55, 2.59 (×2) and 2.61 (×2) Å and 4 W at 3.04 (×2) and 3.32 (×2) Å. One O lies 0.72 Å inwards and 0.12 Å sideways from a site of Se, with 1 Fe at 2.01 Å and 2 W at 2.03 Å. The two sites are 2.52 Å apart. The Fe and the O are 2.02 Å apart."}]}], "lowest_neutral_shapes_of_the_search": [{"method": "r²SCAN+rVV10, roughly, in the small cell", "above_the_lowest_eV": 0.0, "net_spin_μB": 2, "structure": "One Fe lies 0.06 Å along the normal and 0.11 Å sideways from a site of W, with 1 O at 2.21 Å, 5 Se at 2.44 (×2), 2.47 (×2) and 2.63 Å and 6 W at 3.15 (×2), 3.29 (×2) and 3.43 (×2) Å. One O lies 0.68 Å inwards and 0.16 Å sideways from a site of Se, with 2 W at 2.00 Å and 1 Fe at 2.21 Å. The two sites are 2.53 Å apart. The Fe and the O are 2.21 Å apart."}, {"method": "r²SCAN+rVV10, roughly, in the small cell", "above_the_lowest_eV": 0.43, "net_spin_μB": 0, "structure": "One Fe lies 0.10 Å along the normal and 0.38 Å sideways from a site of W, with 1 O at 1.96 Å, 5 Se at 2.35, 2.44 (×2) and 2.49 (×2) Å and 4 W at 2.91 (×2) and 3.30 (×2) Å. One O lies 0.68 Å inwards and 0.11 Å sideways from a site of Se, with 1 Fe at 1.96 Å and 2 W at 2.02 Å. Around a taken site of W, Se–Se has closed from 3.30 to 2.89 Å. The two sites are 2.53 Å apart. The Fe and the O are 1.96 Å apart."}], "run_times": ["r²SCAN+rVV10 single point in our DFT code (48 atoms): 18 s on 4 vCPUs (AMD EPYC).", "r²SCAN+rVV10 rough relaxations of the search, up to eight in turn, in our DFT code, 22 runs (48 atoms): 64 to 2,549 s each on 4 vCPUs (AMD EPYC 9755).", "relaxations with a learned potential, and not DFT (48 atoms): 3 s on one shared H100.", "relaxations with the learned potential PET-MAD, and not DFT (48 atoms): 110 s on 16 vCPUs (AMD EPYC).", "r²SCAN+rVV10 single point in our DFT code, 6 runs (108 atoms): 47 to 202 s each on 16 vCPUs (AMD EPYC, AMD EPYC 9755, Intel Xeon 6975P-C).", "r²SCAN+rVV10 relaxation in our DFT code, 16 runs (108 atoms): 135 to 751 s each on 16 vCPUs (AMD EPYC 9755, Intel Xeon 6975P-C, Intel Xeon Platinum 8124M, Intel Xeon Platinum 8375C).", "HSE06 single point in our DFT code (108 atoms): 17 s on one H200.", "HSE06 relaxation in our DFT code, 20 runs (108 atoms): 17 to 62 s each on one H100.", "HSE06 search for a lower electronic state in our DFT code, 4 runs (108 atoms): 68 to 80 s each on one H100.", "r²SCAN+rVV10 search for a lower electronic state in our DFT code, 4 runs (108 atoms): 543 to 698 s each on 16 vCPUs (AMD EPYC 9755, Intel Xeon 6975P-C).", "screened hybrid single point in our DFT code (108 atoms): 36 s on one H200.", "screened hybrid single point with a search for a lower electronic state in our DFT code, 4 runs (108 atoms): 137 to 145 s each on one H100.", "rev-vdW-DF2 single point in our DFT code (108 atoms): 42 s on 16 vCPUs (AMD EPYC).", "rev-vdW-DF2 relaxation with a search for a lower electronic state in our DFT code, 4 runs (108 atoms): 368 to 458 s each on 16 vCPUs (AMD EPYC 9755, Intel Xeon 6975P-C).", "r²SCAN+rVV10 spin–orbit single point in our DFT code (108 atoms): 15 s on one H200.", "r²SCAN+rVV10 spin–orbit single point with a search for a lower electronic state in our DFT code, 4 runs (108 atoms): 51 to 84 s each on one H100."]}